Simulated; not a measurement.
{"material": "monolayer arsenene on Nb(110)", "family": "contacts to monolayer semiconductors", "design": {"channel": "arsenene", "contact": "Nb", "face": null}, "method": "r²SCAN+rVV10 with PAW at 420 eV and 0.1 eV of Gaussian smearing relaxes one sheet on a slab at least 6.5 Å thick, from a structure that the learned potential PET-MAD has chosen and relaxed. A metal's values are the mean of two thicknesses. The free sheet's band edges are HSE06's, with spin–orbit shifts from r²SCAN in VASP.", "check_against_measurements": {"summary": "Against published spectra of 18 monolayers on clean conductors (such as those of Bruix et al.), hole barriers were 0.20 eV off (root mean square, and 0.64 at worst), and the change from one channel to another 0.13 eV off, while three monolayer transistors' electron barriers (Xing et al. and Liu et al.) were 0.16 to 0.63 eV under the calculated ones. The change from one contact to another is much less sure: in those spectra it was 0.23 eV off, no better than predicting no change (0.20), and in devices, mostly of thicker flakes that were calculated as one sheet, it was 0.34 eV off against 0.42, a gain that rests on one laboratory's series, with only 5 of 14 large calculated changes measured at half their size or more. One more measured contact gave no result, as its relaxation didn't settle. A later comparison, with one spectrum each of MoSSe, WSSe, PtTe₂, phosphorene, arsenene and PbI₂ (such as that of Sakano et al.), was worse: their hole barriers were 0.38 eV off (0.73 for phosphorene), and a change of channel 0.41 eV, against 0.73 for predicting none. Beyond those, only the dichalcogenides of Mo and W, PtSe₂, InSe and GaSe were compared. The other properties, the metallic compounds and most of the other contacts weren't.", "properties": {"electron barrier": {"bar": "missed, with an error of 0.23 eV in a change of contact in spectra, against 0.20 for predicting no change, though it met the bar in devices and, over all the spectra, for a change of channel", "least_change_taken_as_resolved": "0.45 eV"}, "hole barrier": {"bar": "missed, with an error of 0.23 eV in a change of contact in spectra, against 0.20 for predicting no change, though it met the bar in devices and, over all the spectra, for a change of channel", "least_change_taken_as_resolved": "0.45 eV"}}, "failed": {"a barrier's change between two contacts, against spectra": "an error in a change of 0.23 eV, against a bar of 0.40 and 0.20 for predicting no change, though it beat that against devices"}}, "no_result": "The atoms were still rearranging after 58 steps of relaxation.", "run_times": ["starting structure from the learned potential PET-MAD, 2 runs (108 to 128 atoms): 140 to 173 s each on 16 vCPUs (AMD EPYC).", "r²SCAN+rVV10 relaxation in our DFT code, 6 runs (108 to 128 atoms): 891 to 3,571 s each on 60 vCPUs (AMD EPYC, Intel Xeon).", "r²SCAN+rVV10 single point in our DFT code (128 atoms): 195 s on 60 vCPUs (Intel Xeon).", "r²SCAN+rVV10 single points on the whole and its two parts in our DFT code (128 atoms): 330 s on 60 vCPUs (AMD EPYC)."]}